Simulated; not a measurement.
{"formula": "CuOsF6", "space_group": "P-31c", "property": "electric field gradients and quadrupole couplings", "method": {"name": "r²SCAN+U (U = 3 eV on Cu)", "program": "dft", "known_error": "These runs use the DFT code's usual PAW data, as the ground state did."}, "notes": ["The gradients are for atoms at rest. Vzz is the tensor's principal value of largest size. A coupling is the size of eQVzz/h, for the isotope's tabulated quadrupole moment Q (Stone, IAEA, INDC(NDS)-0833, 2021).", "Spin–orbit coupling is left out, which can move the gradients at and beside Os. In our tests it moved some heavy elements' by next to nothing, and Bi's in Bi₂Se₃ by over half.", "We haven't compared a gradient at Os with measurement, so the known error doesn't cover it.", "The gradients are those of the magnetic state, whose order, uneven filling of the orbitals or slight distortion can give a site a gradient or an asymmetry that the structure's symmetry forbids. Where it makes a site's atoms differ, the largest is given. An NQR line leaves out the hyperfine field of that order, which would split it.", "The gradient at Os depends on how its open d shell is filled, which spin–orbit coupling, left out here, can change. In our tests on four salts of Fe with nearly degenerate d orbitals, the splittings were mostly 1.6 to 3 times too large.", "The remaining notes are on the crystal's structure and ground state.", "The ground state's two gaps alone don't show whether spin–orbit coupling has inverted the bands.", "With spin–orbit coupling a gap in r²SCAN+U is usually too narrow, unless the bands are inverted, so it needn't be nearer the real one than the gap without.", "The magnetic orders were compared without spin–orbit coupling, which is strong on Os, and can change which is lowest.", "r²SCAN+U can choose the wrong magnetic order, or give one to a crystal that really has none."], "caution": "The crystal's structure or ground state is in some doubt; see the notes after the results.", "structure": {"cell": {"a": 4.999, "c": 9.574}, "sites": [["Cu", "2c", "1/3", "2/3", 0.25], ["Os", "2b", 0, 0, 0], ["F", "12i", 0.0054, 0.3117, 0.1164]], "relaxed_in": "r²SCAN+U (U = 3 eV on Cu)", "starting_structure": "a calculated one from the Alexandria database"}, "values": {"sites": {"Cu": {"Vzz_1e21_V_per_m2": -0.184, "asymmetry": 0.0, "isotope": "63Cu", "quadrupole_coupling_size_MHz": 0.978, "highest_NQR_line_MHz": 0.489}, "Os": {"Vzz_1e21_V_per_m2": 2.35, "asymmetry": 0.0, "Vzz_axis": "along c", "isotope": "189Os", "quadrupole_coupling_size_MHz": 48.8, "highest_NQR_line_MHz": 24.4}, "F": {"Vzz_1e21_V_per_m2": 14.7, "asymmetry": 0.19}}}, "ground_state": {"method": "r²SCAN+U", "program": "dft", "energy_above_hull_meV_per_atom": 29, "magnetic_order": "ferromagnetic"}, "notes_on_the_results": {"notes": ["By Löwdin's projections in the DFT code, Os's d orbitals hold 5.44 electrons, and dxy + dx²−y² − (dxz + dyz)/2 − dz² is +0.07, with z along the axis of Vzz. These counts move charge from anions to cations, so they compare only between sites with like neighbours, and to about 0.03 electron. A positive imbalance makes Vzz more positive, but uneven p orbitals, which aren't counted, often outweigh it.", "The remaining notes are on the crystal's structure and ground state.", "Another structure of this formula, one from Alexandria in space group P-1, lies 5 meV per atom below the crystal.", "The electrons with a U may settle in several states, and this is the lowest that a search found in this cell.", "The crystal has moments on Os, which has no U, and in our tests on such compounds the gap in r²SCAN+U was typically a third of HSE06's."]}, "run_times": {"this_property": ["r²SCAN+U single point with electric field gradients (16 atoms, 256 k-points, spin-polarised): 81 s on 4 vCPUs (Intel Xeon).", "r²SCAN+U single point (16 atoms, 256 k-points, spin-polarised): 51 s on 16 vCPUs (Intel Xeon).", "Together these used 19 vCPU-minutes."]}}